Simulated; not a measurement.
{"formula": "Ba3SmIr2O9", "space_group": "P6_3/mmc", "property": "magnetic moments under pressure", "method": {"name": "r²SCAN, from cells of slightly less and more volume with the shape and atoms relaxed, at 0 K", "program": "our DFT code", "known_error": "In our tests of r²SCAN on three strongly magnetic metals, the net moment's fall with pressure was within 12% of the measured one in two of them, but three times too small in YFe₂, and in 29 crystals whose d ln m/d ln V was 1 or more, another meta-GGA found no magnetic order in half, and typically differed by a factor of two in the rest; none of those tests used our PAW files with 4f in the core."}, "notes": ["The values leave out spin–orbit coupling.", "The remaining notes are on the crystal's structure and ground state.", "Sm is calculated as trivalent, with its 4f electrons held in the core, so their moment and levels are left out. Its PAW file is pslibrary's, regenerated with an added f projector that was set by agreement with VASP.", "Without a U, r²SCAN can turn an insulating oxide or halide with moments into a metal.", "The ground state's values with spin–orbit coupling are our DFT code's without it, plus the changes that VASP finds in r²SCAN, since our DFT code can't add it with our PAW files that hold 4f electrons in the core.", "r²SCAN can give a metal moments that are too large, or that the real one lacks, and can choose the wrong order."], "caution": "Some of these results are doubtful; see the notes after them.", "structure": {"cell": {"a": 5.925, "c": 14.725}, "sites": [["Ba", "2b", 0, 0, 0.25], ["Ba", "4f", "1/3", "2/3", 0.0962], ["Sm", "2a", 0, 0, 0], ["Ir", "4f", "1/3", "2/3", 0.666], ["O", "6h", 0.5086, 0.0172, 0.25], ["O", "12k", 0.1783, 0.3566, 0.5898]], "relaxed_in": "r²SCAN", "starting_structure": "a calculated one from the Materials Project"}, "values": {"log_moment_slope_with_log_volume": 0.52, "hydrostatic_bulk_modulus_GPa": 131}, "ground_state": {"method": "r²SCAN", "program": "our DFT code", "energy_above_hull_meV_per_atom": 0, "magnetic_order_without_4f_moments": "ferromagnetic", "kind_of_order_is_decided_in_this_method": false}, "notes_on_the_results": {"notes": ["With 2% less and more volume (steps of 0.02 in ln V), and the shape and atoms relaxed, in the same magnetic order, the pressure changes by +2.74 and −2.50 GPa, which is a bulk modulus of 131 GPa. Each 1% of volume changes a by 0.37% and c by 0.26%.", "The integral of the spin density's size, which is 0.07 μB per atom, changes by −0.96% when squeezed and by +1.13% when stretched, so d ln m/d ln V is 0.52. The net moment changes by −0.008 and +0.010 μB per formula unit.", "Its elastic constants didn't settle whether the structure is mechanically stable, and these results are for it with its symmetry kept.", "The remaining notes are on the crystal's structure and ground state.", "The magnetic order is undecided, since the lowest states are too close to rank with confidence."]}, "run_times": {"this_property": ["Our DFT code, r²SCAN relaxation in a fixed cell, 5 runs (30 atoms, 324 k-points, spin-polarised): from 49 s (2 steps) to 1.8 min (6 steps) on 16 vCPUs (AMD EPYC), summing to 5.9 min."]}}